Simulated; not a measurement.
{"molecule": "ZrCl3(acac)", "what": "The cross section and rate for the ionisation of (acetylacetonato)trichlorozirconium by electrons, with its polarisability, in the gas", "formula": "C5H7Cl3O2Zr", "ligands": {"acac": "acetylacetonato"}, "about": "Each species is calculated as one molecule in vacuum, in its lowest form found. Molecules are chosen to fill series, and some have never been made.", "series": ["The ions of MCl3(acac), in the gas", "The ions of ZrCl3X, in the gas"], "method": {"structure": "The lowest form found of the neutral, a singlet, from starts that the learned potential OrbMol-v2 proposed. It was relaxed in ωB97X-D3(BJ), in PySCF.", "cross_section": "The binary-encounter-Bethe (BEB) model of Kim and Rudd (Phys. Rev. A 50, 3954), a formula with no fitted constant, on the binding and kinetic energies of Hartree–Fock orbitals from PySCF 2.15.1. Those are in def2-TZVP. The level with the largest share (99%) of the orbital that ωB97X-D3(BJ)'s ion lacks is moved to ωB97M-V's vertical ionisation energy, as is any that lies above that, and the others keep Hartree–Fock's energies, which are often too deep. The rates depend strongly on those levels, so they're rougher than the peak. It's the total over all the ions that a collision gives, but leaves out excitation followed by autoionisation. Orbitals of like energies are listed together. Atoms beyond Ne have that basis uncontracted, and SBKJC core potentials, after Huo and Kim (Chem. Phys. Lett. 319, 576). Ionisation from those cores is left out.", "on_G₀W₀'s_levels": "The same sum, on ωB97X-D3(BJ)'s orbitals in that basis, with their binding energies from PySCF's G₀W₀ (density-fitted, by analytic continuation), and with no level moved. Each estimates a band of the photoelectron spectrum, without spin–orbit coupling, though beyond about 20 eV a real band often breaks up into satellites. Levels that DFT puts deeper than 40 eV only keep DFT's energies, and are marked so. A level's make-up is Löwdin's, in the free atoms' orbitals.", "dipole_and_polarisability": "ωB97M-V without its VV10 term, in PySCF, with all electrons in x2c-TZVPPall and diffuse functions. The polarisability is the electronic part alone, from the dipole in small static fields."}, "checks_against_measurements": ["On 1 measured peak cross section of a transition metal's compound, BEB on Hartree–Fock's levels is off by 0.30 Å² (2.0%), but that is too few to judge. BEB on G₀W₀'s levels is off by 9.7%.", "The rates, and the cross sections away from the peak, aren't checked.", "On 23 measured first photoelectron bands of transition metals' compounds (mostly closed shells), G₀W₀ is off by a mean of 0.25 eV (2.6%) and at most 0.7 eV, which passes the limit of 5% that was set beforehand. Their deeper levels aren't checked.", "On 16 measured polarisabilities (of hydrides, halides, three metallocenes and OsO4), ωB97M-V is off by a mean of 0.31 Å³ (3.6%), which passes the limit of 6% that was set beforehand, as do its trends. It had no case like this one, so this counts as unchecked."], "vertical_ionisation_energy_eV": {"ωB97M-V": 9.72, "PBE0-D3(BJ)": 9.51, "r²SCAN-D4": 9.26, "B2GP-PLYP-D3(BJ)": 9.74}, "Hartree–Fock_orbitals_[binding_eV,kinetic_eV,electrons]": [[10.5, 36.4, 2, "moved to the ionisation energy"], [11.7, 24.1, 4], [12.3, 23.1, 2], [12.4, 39.9, 2], [12.6, 26.3, 2], [12.8, 28.0, 2], [12.9, 23.2, 2], [13.4, 27.4, 2], [13.5, 37.6, 2], [13.8, 25.8, 2], [14.6, 51.7, 2], [15.1, 43.5, 2], [15.5, 36.7, 2], [15.8, 32.9, 2], [16.3, 29.7, 2], [16.6, 41.6, 2], [17.2, 33.6, 2], [17.5, 45.6, 2], [17.9, 34.7, 2], [19.4, 37.7, 2], [20.0, 49.7, 2], [21.4, 54.0, 2], [23.1, 48.3, 2], [27.2, 37.6, 2], [28.4, 16.6, 4], [28.7, 39.8, 2], [28.8, 16.0, 2], [30.1, 45.6, 2], [38.6, 69.7, 4], [43.6, 41.2, 6], [70.9, 27.9, 2], [307.8, 435.9, 10], [560.4, 794.3, 4]], "BEB_cross_section_Å²": {"10 eV": 0.0357, "12 eV": 0.372, "15 eV": 2.68, "20 eV": 8.08, "30 eV": 16.2, "50 eV": 23.5, "70 eV": 25.3, "100 eV": 25.0, "200 eV": 20.1, "500 eV": 12.0, "1000 eV": 7.28}, "its_peak": {"eV": 79, "Å²": 25.4}, "BEB_rate_coefficient_for_Maxwellian_electrons_m³_per_s": {"kT = 2 eV": {"value": 3.9e-16, "with_the_methods'_highest_and_lowest_ionisation_energies": [3.9e-16, 4.4e-16]}, "kT = 3 eV": {"value": 3.8e-15, "with_the_methods'_highest_and_lowest_ionisation_energies": [3.8e-15, 4e-15]}, "kT = 5 eV": {"value": 2.8e-14, "with_the_methods'_highest_and_lowest_ionisation_energies": [2.8e-14, 2.9e-14]}, "kT = 10 eV": {"value": 1.6e-13, "with_the_methods'_highest_and_lowest_ionisation_energies": [1.6e-13, 1.6e-13]}}, "on_G₀W₀'s_levels": {"G₀W₀_levels_[binding_eV,kinetic_eV,electrons,make-up]": [[10.0, 40.2, 2, "56% C 2p, 28% O 2p"], [10.8, 24.6, 2, "94% Cl 3p"], [10.9, 27.8, 2, "90% Cl 3p"], [10.9, 53.8, 2, "50% O 2p, 28% Cl 3p"], [11.4, 23.5, 2, "94% Cl 3p"], [11.6, 29.1, 2, "80% Cl 3p"], [11.9, 24.5, 4, "82% Cl 3p"], [12.2, 32.1, 2, "68% Cl 3p"], [12.3, 28.2, 2, "79% Cl 3p"], [12.7, 26.8, 2, "78% Cl 3p"], [12.7, 48.2, 2, "47% O 2p"], [13.7, 44.0, 2, "45% O 2p, 27% C 2p"], [14.2, 37.1, 2, "41% C 2p, 28% O 2p"], [14.6, 34.6, 2, "57% C 2p, 31% H 1s"], [15.2, 31.0, 2, "55% C 2p, 33% H 1s"], [15.2, 42.2, 2, "50% C 2p, 22% H 1s"], [15.6, 44.1, 2, "55% C 2p, 29% O 2p"], [15.8, 33.1, 2, "54% C 2p, 22% O 2p"], [16.2, 33.7, 2, "56% C 2p, 28% O 2p"], [17.3, 36.2, 2, "53% C 2p"], [17.7, 50.5, 2, "41% O 2p, 40% C 2p"], [18.8, 54.9, 2, "44% O 2p"], [20.3, 48.5, 2, "34% C 2p, 27% C 2s"], [23.6, 38.6, 2, "43% C 2s, 31% C 2p"], [23.7, 17.1, 4, "88% Cl 3s"], [24.0, 15.9, 2, "86% Cl 3s"], [24.8, 40.1, 2, "45% C 2s, 21% C 2p"], [25.7, 46.6, 2, "53% C 2s, 22% C 2p"], [32.5, 70.7, 4, "55% O 2s"], [38.3, 40.6, 6, "95% Zr 4p"], [62.3, 27.9, 2, "97% Zr 4s", "DFT's"], [281.5, 435.4, 10, "99% C 1s", "DFT's"], [524.1, 793.8, 4, "100% O 1s", "DFT's"]], "BEB_cross_section_Å²": {"10 eV": 0.00361, "12 eV": 0.718, "15 eV": 4.17, "20 eV": 10.8, "30 eV": 20.2, "50 eV": 27.9, "70 eV": 29.6, "100 eV": 28.9, "200 eV": 23.0, "500 eV": 13.5, "1000 eV": 8.19}, "its_peak": {"eV": 74, "Å²": 29.7}, "BEB_rate_coefficient_for_Maxwellian_electrons_m³_per_s": {"kT = 2 eV": 6e-16, "kT = 3 eV": 5.4e-15, "kT = 5 eV": 3.8e-14, "kT = 10 eV": 2e-13}, "agreement": "Its first level, at 9.97 eV, is 3% above ωB97M-V's vertical ionisation energy. Its peak is 17% above that on Hartree–Fock's levels, and its rate at kT = 3 eV is 44% above theirs."}, "in_ωB97M-V": {"dipole_moment_D": 7.93, "mean_polarisability_Å³": 23.0}, "atoms_in_ωB97X-D3(BJ)_Å": "Zr 0.000 0.000 0.000; Cl -1.823 -0.238 -1.452; Cl 1.953 0.906 -0.925; Cl -0.733 1.890 1.215; C 1.400 -4.153 -0.945; C 0.926 -3.047 -0.048; O 0.682 -1.933 -0.607; C 0.766 -3.251 1.340; C 0.329 -2.237 2.186; C 0.157 -2.453 3.660; O 0.042 -1.045 1.772; H 2.320 -3.826 -1.453; H 0.642 -4.324 -1.725; H 1.588 -5.086 -0.398; H 0.990 -4.230 1.761; H 0.790 -1.733 4.201; H -0.888 -2.234 3.931; H 0.413 -3.476 3.964", "run_times": ["ωB97X-D3(BJ) relaxations of a neutral species, with its vibrations, and its single points in four functionals and with spin–orbit coupling, and its ions at that structure, its Hartree–Fock orbitals and its dipole in small fields, in PySCF (18 atoms): 1,786 s on 16 vCPUs (AMD EPYC).", "ωB97X-D3(BJ) single points of a neutral and its cation, with the neutral's Hartree–Fock orbitals and G0W0 levels, in PySCF (18 atoms): 379 s on 16 vCPUs (AMD EPYC)."]}